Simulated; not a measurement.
{"formula": "TbCrO4", "space_group": "I4_1/amd", "property": "magnetic ground state among collinear orders", "method": {"name": "r²SCAN", "program": "our DFT code", "known_error": "On oxides and halides that come out as metals without a U in our tests, it told rightly whether a magnet has a net moment or is an antiferromagnet in 25 of 44, and gave moments to 32 of 38 that have no magnetic order. Its competing phases and elements may have used any of our builds. Put on one zero, their energies agreed within 0.13 meV per atom in nine of ten, but about one magnetic run in fifty ended in another state."}, "notes": ["The moments are spins alone, and a site's is that within a sphere whose radius is about 0.4 of its atom's shortest bond.", "The polarisation is averaged over about 0.1 eV.", "Tb is calculated as trivalent, with its 4f electrons held in the core, so their moment and levels are left out. Its PAW file is pslibrary's, regenerated with an added f projector that was set by agreement with VASP.", "Without a U, r²SCAN can turn an insulating oxide or halide with moments into a metal.", "r²SCAN can give a metal moments that are too large, or that the real one lacks, and can choose the wrong order."], "caution": "Some of these results are doubtful; see the notes after them.", "structure": {"origin_choice": 2, "cell": {"a": 7.136, "c": 6.251}, "sites": [["Tb", "4a", 0, 0.75, 0.125], ["Cr", "4b", 0, 0.25, 0.375], ["O", "16h", 0, 0.0682, 0.201]], "relaxed_in": "r²SCAN", "starting_structure": "a measured one from the Crystallography Open Database"}, "values": {"magnetic_order_without_4f_moments": "ferromagnetic", "kind_of_order_is_decided_in_this_method": false, "net_moment_without_4f_moments_μB_per_formula_unit": 1.0, "magnetisation_without_4f_moments_T": 0.15, "site_moments_without_4f_moments_μB": {"Cr": 0.77}, "spin_polarisation_at_fermi_level_percent_without_4f_moments": 100, "whole_band_gap_of_the_insulating_spin_eV": 3.06, "list_of_orders": [{"order": "parallel spins", "energy_meV_per_magnetic_atom": 0}, {"order": "spins opposed in 1/4 of the Cr–Cr pairs at 3.90 Å, 1/4 at 5.89 Å and half at 5.94 Å", "energy_meV_per_magnetic_atom": 9.6}, {"order": "spins opposed in half of the Cr–Cr pairs at 3.90 Å, half at 5.89 Å and half at 5.94 Å", "energy_meV_per_magnetic_atom": 15.2}, {"order": "spins opposed in 1/4 of the Cr–Cr pairs at 3.90 Å, 3/4 at 5.89 Å and half at 5.94 Å", "energy_meV_per_magnetic_atom": 18.3}, {"order": "spins opposed in all of the Cr–Cr pairs at 3.90 Å, all at 5.89 Å and none at 5.94 Å", "energy_meV_per_magnetic_atom": 30}]}, "measured": ["The measured magnetic order is ferromagnetic, at low temperature (quoted by Climent Pascual et al., Physical Review B, 2010). The calculation holds the 4f electrons of Tb in the core, and so leaves out their moments.", "A real order can be non-collinear, or repeat over a longer distance than any of the few arrangements that are calculated."], "ground_state": {"method": "r²SCAN", "program": "our DFT code", "energy_above_hull_meV_per_atom": 0}, "notes_on_the_results": {"notes": ["By their coarse meshes of k-points, the list's energies can be several meV off.", "The magnetic order is undecided, since the lowest states are too close to rank with confidence. One of them has opposed spins and no net moment, and the values are for another.", "This is the lowest state found from 18 collinear starts. The list's distances and energies, per Cr, are from rougher runs with fewer k-points, on the structure to which parallel spins first relaxed. With the two compared states relaxed and with the full k-points, the best other state (spins opposed in all of the pairs at 3.90 Å, all at 5.89 Å and none at 5.94 Å) lies 0.9 meV per Cr higher. The list leaves out further states, from +25 up.", "Parallel spins gain 13.8 meV per Cr on leaving the crystal's symmetry, under which the electrons share a degenerate level's orbitals equally. That comes from filling some of those orbitals rather than others, together with the distortion, and mostly from the filling if the atoms hardly move.", "A distortion to a lower symmetry strains the crystal by up to 1.0% and shifts atoms by up to 0.07 Å, which is averaged out in the structure that is given.", "It is a half-metal, with its gap in the minority spin."]}}